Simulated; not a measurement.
{"formula": "C8H9NO", "space_group": "P-1", "property": "orbital make-up of the electronic states", "method": {"name": "r²SCAN+rVV10, with Löwdin's projections of the states", "program": "our DFT code", "known_error": "In our tests on 61 crystals, our DFT code and VASP agreed within 0.05 eV on a centre and 1 point on a share nine times in ten, but another choice of orbitals often changes a share by 10 to 60% of itself, and typically moves a centre by 0.1 eV, or by 0.3 for an early metal's d and 0.7 for a metal's p."}, "notes": ["Our DFT code projects the states on free atoms' orbitals, made orthogonal by Löwdin's method, and our own script averages over energy, so counts and shares are approximate.", "A shell's centre is the mean energy of the middle 80% of its filled states, over all its element's atoms, and its marks are the means around their 10% and 90% points. Its count includes its share of the bonds, so a formally empty shell has one too.", "Energies are from the valence-band top, and states are counted down to −12 eV. A shell may have gaps between its marks, so its centre is a mean and needn't be a level. Weight in a distant band can pull a mark far out, and the centre too.", "The shares of the highest filled and the lowest empty state are means over any states that are degenerate with them. Those within 0.3 eV can differ, since a flatter band nearby can outweigh that state.", "The rest of the states lies in shells that aren't named, such as most elements' outer s, or in no orbital, as between the atoms.", "The remaining notes are on the crystal's structure and ground state.", "In a crystal of molecules, the gap in r²SCAN+rVV10 was typically 35 to 45% narrower than by G₀W₀ in our tests."], "caution": "Some of these results are doubtful; see the notes after them.", "values": {"filled_shells": {"C 2p": {"electrons_per_atom": 2.8, "centre_eV": -4.81, "lower_mark_eV": -9.2, "upper_mark_eV": -1.0}, "H 1s": {"electrons_per_atom": 0.7, "centre_eV": -5.75, "lower_mark_eV": -10.2, "upper_mark_eV": -2.8}, "O 2p": {"electrons_per_atom": 4.7, "centre_eV": -3.6, "lower_mark_eV": -7.1, "upper_mark_eV": -0.9}, "N 2p": {"electrons_per_atom": 3.6, "centre_eV": -5.99, "lower_mark_eV": -10.8, "upper_mark_eV": -1.0}}, "shares_within_0.3_eV_of_the_valence_band_top_percent": {"C 2p": 68, "N 2p": 16, "O 2p": 11, "H 1s": 4, "the rest": 1}, "shares_within_0.3_eV_of_the_conduction_band_bottom_percent": {"C 2p": 73, "O 2p": 14, "N 2p": 4, "H 1s": 2, "the rest": 7}, "shares_of_the_highest_filled_state_percent": {"C 2p": 66, "O 2p": 15, "N 2p": 14, "H 1s": 4, "the rest": 1}, "shares_of_the_lowest_empty_state_percent": {"C 2p": 70, "O 2p": 16, "H 1s": 3, "N 2p": 3, "the rest": 8}}, "structure": {"cell": {"a": 6.615, "b": 6.785, "c": 7.647, "alpha": 94.41, "beta": 103.36, "gamma": 92.77}, "sites": [["C", "2i", 0.017, 0.4925, 0.2832], ["C", "2i", 0.0471, 0.6625, 0.1999], ["C", "2i", 0.175, 0.3624, 0.3214], ["C", "2i", 0.2341, 0.7069, 0.1524], ["C", "2i", 0.271, 0.8915, 0.0654], ["C", "2i", 0.2938, 0.1044, 0.5163], ["C", "2i", 0.3613, 0.4012, 0.2697], ["C", "2i", 0.3887, 0.5725, 0.1875], ["H", "2i", -0.0092, 0.1472, 0.4103], ["H", "2i", 0.0765, 0.2362, 0.827], ["H", "2i", 0.1278, 0.5391, 0.6771], ["H", "2i", 0.1586, 0.9996, 0.0814], ["H", "2i", 0.2597, 0.86, 0.9207], ["H", "2i", 0.4267, 0.9606, 0.1253], ["H", "2i", 0.4514, 0.1683, 0.5251], ["H", "2i", 0.4833, 0.2984, 0.2928], ["H", "2i", 0.4657, 0.3974, 0.8514], ["O", "2i", 0.2635, 0.9594, 0.5983], ["N", "2i", 0.1419, 0.1959, 0.4127]], "relaxed_in": "r²SCAN+rVV10", "starting_structure": "a measured one from the Crystallography Open Database"}, "ground_state": {"method": "r²SCAN+rVV10", "program": "our DFT code", "energy_above_hull_meV_per_atom": 142, "magnetic_order": "none"}, "notes_on_the_results": {"notes": ["What a shell has below the lowest energy that is counted, as in the 2s bands of N, O and F, is left out, so its count can be short. That limit may run through a band here, so the marks and centres of H 1s and N 2p may depend on it.", "The remaining notes are on the crystal's structure and ground state.", "Its volume ends 6% smaller than in the measured structure from which it began. The calculation leaves out thermal and zero-point expansion."]}, "run_times": {"this_property": ["Our DFT code, r²SCAN+rVV10 single point with density of states (38 atoms, 4×4×4 k-mesh, 648-point k-mesh for the density of states): 83 s on 16 vCPUs (Intel Xeon)."]}}